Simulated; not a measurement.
{"material": "amorphous Ho₀.₈Mg₀.₂O₁.₄ on InGaP₂", "family": "amorphous insulators on silicon, germanium and other cubic channels", "design": {"channel": "InGaP2", "host": "Ho", "guest": "Mg", "share": 0.2, "nitrogen": 0}, "what": "one cell of amorphous Ho₀.₈Mg₀.₂O₁.₄", "formula": "Ho32Mg8O56", "method": "Quenched from the melt with the learned potential PET-MAD, which also gave the vibrations, and relaxed with its cell in r²SCAN (our DFT code). The gap with vibrations is from one snapshot, so its difference from the gap at rest is noisy. A gap is at Γ. It passes over one filled level for every 20 anions, and up to as many empty ones that are spread over fewer than ten atoms. The optical permittivity is from r²SCAN in VASP.", "check_against_measurements": {"summary": "This method failed its check, against internal photoemission from one group on 12 channels and photoemission from seven groups on silicon. Between channels, a change in the insulator's conduction edge over the channel's valence edge was 0.68 eV off (root mean square), where 0.5 was allowed and predicting no change gives 0.70. A change of insulator was 0.69 eV off for electrons, against 0.64, and 0.87 for holes, against 0.92. Without silica, both were about twice as far off as predicting no change. Against internal photoemission, the conduction edges of insulators other than silica lay 0.5 eV too low on silicon, on average, and 0.5 eV too high on germanium. Barriers for holes were 0.7 eV too high on average, and Al₂O₃'s and HfO₂'s on silicon 0.9 to 2.3 eV too high. Nine of the alloy channels weren't compared, SiGe among them. The channel's gap, which the barrier for electrons subtracts, is unchecked, as are the density, the permittivity and the bonds.", "properties": {}}, "known_limit": "Where our DFT code holds a lanthanide's 4f shell in the core, it uses pslibrary's PAW files with an added f projector. That projector was set by agreement with VASP, so a repeat in VASP isn't wholly independent.", "caveats": ["The learned potential treated Ho as Y. DFT has Ho with its 4f shell in the core, so the edges leave out any 4f levels.", "By our own rule, a cell is partly crystallised if its cations' strongest Bragg peak is over half a perfect crystal's. Glassy ones have 0.15 to 0.4 of it, and some lie between.", "The hybrid's gaps of these glasses can miss those of real films by about 2 eV either way. Silica's is 9.9 eV against a measured 8.9 (Afanas'ev and Stesmans, 2000)."], "quench_ps": 13.8, "partly_crystallised": false, "density_g_cm3": 7.713, "optical_permittivity_zz": 3.679, "gap_ev": {"r2scan": 3.73, "hse06": 4.723, "dielectric_dependent_pbe0": 5.648, "dielectric_dependent_pbe0_with_vibrations": 5.417}, "cations": {"Ho": {"anions_around": 6.062, "median_bond_angstrom": 2.27}, "Mg": {"anions_around": 4.625, "median_bond_angstrom": 2.02}}, "largest_force_left_ev_angstrom": 0.025, "structure_from_learned_potential": {"lattice_angstrom": [[11.197, 0.0, 0.0], [0.0, 11.197, 0.0], [0.0, 0.0, 11.197]], "sites_fractional": [["O", 0.2385, 0.0399, 0.1685], ["Ho", 0.5746, 0.3379, 0.3209], ["Mg", 0.8075, 0.8331, 0.1387], ["O", 0.5085, 0.9309, 0.8013], ["Ho", 0.6849, 0.0994, 0.0842], ["Ho", 0.0206, 0.6324, 0.0773], ["O", 0.2289, 0.664, 0.7528], ["O", 0.4112, 0.9722, 0.3705], ["O", 0.795, 0.812, 0.7481], ["O", 0.4411, 0.4901, 0.3532], ["Ho", 0.1208, 0.3101, 0.5215], ["O", 0.9689, 0.5347, 0.5354], ["Ho", 0.0744, 0.4868, 0.7682], ["O", 0.2516, 0.2044, 0.6444], ["Ho", 0.0701, 0.9721, 0.5538], ["Ho", 0.3458, 0.6346, 0.2574], ["Ho", 0.3292, 0.8423, 0.7568], ["O", 0.6409, 0.7549, 0.1685], ["Ho", 0.6116, 0.829, 0.6697], ["O", 0.4995, 0.0126, 0.0606], ["Mg", 0.5566, 0.5449, 0.758], ["Ho", 0.1559, 0.1561, 0.8132], ["O", 0.3605, 0.7906, 0.9629], ["O", 0.599, 0.2231, 0.9521], ["O", 0.1873, 0.7157, 0.1269], ["Mg", 0.9861, 0.101, 0.0632], ["O", 0.7828, 0.1017, 0.7942], ["O", 0.7763, 0.9484, 0.2812], ["Mg", 0.3505, 0.8306, 0.4603], ["O", 0.704, 0.5008, 0.386], ["Ho", 0.5961, 0.8896, 0.3557], ["O", 0.4397, 0.7442, 0.6052], ["O", 0.8444, 0.217, 0.0526], ["O", 0.4739, 0.736, 0.3613], ["O", 0.9876, 0.8, 0.4944], ["O", 0.0869, 0.2224, 0.9885], ["O", 0.7429, 0.9284, 0.0042], ["O", 0.2325, 0.7053, 0.4137], ["Ho", 0.7676, 0.2897, 0.8785], ["Ho", 0.416, 0.104, 0.2237], ["Ho", 0.2955, 0.5883, 0.5705], ["Ho", 0.5703, 0.605, 0.4804], ["O", 0.9126, 0.7294, 0.2571], ["O", 0.217, 0.436, 0.6507], ["O", 0.4904, 0.1803, 0.6905], ["Ho", 0.5212, 0.4012, 0.02], ["O", 0.3566, 0.5125, 0.0994], ["Ho", 0.8784, 0.9455, 0.8552], ["Ho", 0.3789, 0.3427, 0.7161], ["O", 0.9624, 0.5093, 0.2102], ["O", 0.1487, 0.1173, 0.4508], ["O", 0.6209, 0.1444, 0.2575], ["O", 0.2674, 0.9999, 0.8694], ["O", 0.6542, 0.4287, 0.1572], ["O", 0.0228, 0.03, 0.7346], ["Ho", 0.751, 0.5886, 0.2098], ["Ho", 0.8193, 0.1276, 0.3655], ["O", 0.4658, 0.4913, 0.6122], ["O", 0.4118, 0.2892, 0.1517], ["O", 0.398, 0.2322, 0.3907], ["Ho", 0.811, 0.4047, 0.522], ["O", 0.5882, 0.9825, 0.5409], ["O", 0.699, 0.5891, 0.6461], ["O", 0.7823, 0.3008, 0.6825], ["Mg", 0.3097, 0.3666, 0.3161], ["O", 0.0139, 0.9373, 0.004], ["Ho", 0.3705, 0.0954, 0.5294], ["Mg", 0.139, 0.1226, 0.2813], ["O", 0.6747, 0.4606, 0.8851], ["Mg", 0.9116, 0.1658, 0.6816], ["O", 0.2637, 0.9275, 0.5886], ["O", 0.715, 0.77, 0.4748], ["O", 0.1638, 0.2953, 0.2302], ["Ho", 0.869, 0.6898, 0.611], ["O", 0.9342, 0.3039, 0.4], ["Ho", 0.4511, 0.0998, 0.8817], ["O", 0.4247, 0.4804, 0.8591], ["Ho", 0.7652, 0.6322, 0.8658], ["O", 0.9367, 0.6118, 0.7829], ["O", 0.5834, 0.7018, 0.8455], ["O", 0.6898, 0.2545, 0.4613], ["O", 0.0264, 0.2971, 0.7082], ["Ho", 0.9717, 0.3178, 0.2051], ["Ho", 0.2083, 0.9047, 0.0417], ["Ho", 0.6666, 0.1419, 0.6233], ["Ho", 0.2364, 0.3334, 0.0497], ["O", 0.1288, 0.4991, 0.9606], ["Ho", 0.5556, 0.8304, 0.9931], ["O", 0.3225, 0.2538, 0.8898], ["O", 0.8365, 0.6751, 0.0368], ["O", 0.1923, 0.469, 0.4081], ["Mg", 0.8582, 0.8343, 0.3837], ["Ho", 0.3004, 0.6086, 0.9392], ["O", 0.9724, 0.1179, 0.2355], ["Ho", 0.0535, 0.6206, 0.38], ["O", 0.8744, 0.0669, 0.5369]]}, "structure_after_r2scan": {"lattice_angstrom": [[11.106, -0.046, -0.245], [-0.046, 11.216, -0.021], [-0.245, -0.021, 11.012]], "sites_fractional": [["O", 0.2372, 0.0442, 0.1598], ["Ho", 0.5711, 0.3409, 0.321], ["Mg", 0.8036, 0.8276, 0.1467], ["O", 0.5058, 0.9303, 0.7996], ["Ho", 0.6861, 0.0971, 0.0887], ["Ho", 0.0272, 0.6175, 0.0419], ["O", 0.2293, 0.6602, 0.7403], ["O", 0.4041, 0.9741, 0.3673], ["O", 0.795, 0.8098, 0.7553], ["O", 0.4344, 0.4973, 0.3532], ["Ho", 0.12, 0.3038, 0.5214], ["O", 0.9749, 0.5385, 0.5538], ["Ho", 0.0724, 0.4878, 0.7492], ["O", 0.2517, 0.1999, 0.6486], ["Ho", 0.0694, 0.9763, 0.5591], ["Ho", 0.3462, 0.6389, 0.2461], ["Ho", 0.3293, 0.8378, 0.7512], ["O", 0.6377, 0.7397, 0.155], ["Ho", 0.6103, 0.8319, 0.6711], ["O", 0.5004, 0.012, 0.0615], ["Mg", 0.5624, 0.5421, 0.7567], ["Ho", 0.158, 0.1568, 0.8145], ["O", 0.3617, 0.7867, 0.9579], ["O", 0.5983, 0.2215, 0.9544], ["O", 0.1842, 0.7125, 0.1048], ["Mg", 0.9912, 0.1045, 0.0647], ["O", 0.7791, 0.1032, 0.7947], ["O", 0.7704, 0.9488, 0.2848], ["Mg", 0.3443, 0.829, 0.4538], ["O", 0.7016, 0.504, 0.3878], ["Ho", 0.5908, 0.8988, 0.3636], ["O", 0.4397, 0.7427, 0.5997], ["O", 0.8448, 0.2189, 0.0574], ["O", 0.4745, 0.7421, 0.3539], ["O", 0.9873, 0.8045, 0.5093], ["O", 0.0855, 0.2238, 0.9823], ["O", 0.7435, 0.9293, 0.0074], ["O", 0.229, 0.699, 0.3987], ["Ho", 0.7642, 0.2908, 0.8856], ["Ho", 0.417, 0.1065, 0.2219], ["Ho", 0.2977, 0.5799, 0.5611], ["Ho", 0.5706, 0.6087, 0.4783], ["O", 0.8897, 0.7174, 0.2869], ["O", 0.2229, 0.4312, 0.6505], ["O", 0.4907, 0.1793, 0.6916], ["Ho", 0.5199, 0.3962, 0.0208], ["O", 0.3585, 0.5103, 0.0933], ["Ho", 0.8758, 0.9493, 0.8593], ["Ho", 0.3824, 0.341, 0.7166], ["O", 0.9764, 0.5141, 0.1972], ["O", 0.1515, 0.1154, 0.4512], ["O", 0.6202, 0.143, 0.2618], ["O", 0.2682, 0.9976, 0.8641], ["O", 0.6579, 0.4181, 0.1608], ["O", 0.0197, 0.0318, 0.7387], ["Ho", 0.7544, 0.5854, 0.2073], ["Ho", 0.8185, 0.1344, 0.3644], ["O", 0.4694, 0.4883, 0.6077], ["O", 0.4157, 0.292, 0.1574], ["O", 0.398, 0.2329, 0.3947], ["Ho", 0.8097, 0.4097, 0.5296], ["O", 0.5824, 0.9866, 0.5439], ["O", 0.7097, 0.5815, 0.6475], ["O", 0.7817, 0.3048, 0.6893], ["Mg", 0.306, 0.3689, 0.3237], ["O", 0.0194, 0.944, 0.0012], ["Ho", 0.3658, 0.094, 0.5294], ["Mg", 0.1427, 0.1212, 0.2794], ["O", 0.6794, 0.4637, 0.8934], ["Mg", 0.9089, 0.1673, 0.6852], ["O", 0.2621, 0.925, 0.5843], ["O", 0.7074, 0.7771, 0.4895], ["O", 0.1641, 0.2946, 0.229], ["Ho", 0.8736, 0.6928, 0.6234], ["O", 0.9318, 0.3123, 0.401], ["Ho", 0.4507, 0.0975, 0.8793], ["O", 0.4312, 0.4804, 0.8557], ["Ho", 0.7658, 0.6364, 0.8718], ["O", 0.9479, 0.6189, 0.812], ["O", 0.584, 0.7037, 0.839], ["O", 0.6916, 0.2592, 0.4627], ["O", 0.028, 0.2969, 0.6981], ["Ho", 0.9715, 0.3215, 0.2087], ["Ho", 0.2097, 0.9042, 0.0336], ["Ho", 0.6631, 0.1477, 0.6227], ["Ho", 0.2366, 0.3342, 0.0492], ["O", 0.139, 0.4876, 0.9434], ["Ho", 0.5549, 0.8299, 0.9899], ["O", 0.3285, 0.2547, 0.8945], ["O", 0.8441, 0.6797, 0.0443], ["O", 0.1842, 0.4633, 0.4143], ["Mg", 0.8495, 0.8386, 0.4001], ["Ho", 0.3049, 0.604, 0.9281], ["O", 0.9719, 0.1205, 0.2393], ["Ho", 0.0465, 0.6167, 0.379], ["O", 0.8735, 0.069, 0.535]]}, "run_times": ["r²SCAN and HSE06 on the channel's crystal in our DFT code (8 atoms): 85 s on 16 vCPUs (Intel Xeon).", "melt, quench and vibrations of the glass with PET-MAD, 6 runs (96 atoms): 2,097 to 2,269 s each on 4 vCPUs (AMD EPYC).", "r²SCAN relaxation of the glass in our DFT code, 6 runs (96 atoms): 159 to 486 s each on 16 vCPUs (AMD EPYC, Intel Xeon).", "levels of the glass in our DFT code, once with HSE06 and twice with dielectric-dependent PBE0, 6 runs (96 atoms): 196 to 434 s each on 16 vCPUs (AMD EPYC, Intel Xeon).", "melt and quench of the insulator on the channel with PET-MAD, 10 runs (232 atoms): 921 to 1,256 s each on 16 vCPUs (AMD EPYC).", "r²SCAN relaxation of the stack in our DFT code, 10 runs (232 atoms): 219 to 548 s each on 16 vCPUs (AMD EPYC, Intel Xeon)."]}